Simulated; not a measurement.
{"formula": "Sr2Zn3Ge", "space_group": "Fmmm", "property": "plasma frequency and Fermi velocity", "method": {"name": "r²SCAN", "program": "The DFT code and BoltzTraP2 26.3.1", "known_error": "In our tests on 28 metals, its plasma frequencies missed the measured ones by 13% in the median and were mostly too high, most of all in the magnets Fe and FeSn, at 1.7 and 2.6 times the measured."}, "notes": ["BoltzTraP2 interpolated the bands from 322 irreducible k-points. The sums over the Fermi surface are at 300 K, without spin–orbit coupling. The plasma frequency is Drude's, unscreened. All electrons are taken to have one mean free path λ, which isn't calculated. Correlations that make electrons heavier are left out."], "structure": {"cell": {"a": 8.681, "b": 8.93, "c": 15.28}, "sites": [["Sr", "8f", 0.25, 0.25, 0.25], ["Sr", "8g", 0.24, 0, 0], ["Zn", "8i", 0, 0, 0.169], ["Zn", "16m", 0, 0.2451, 0.4171], ["Ge", "8i", 0, 0, 0.3343]], "relaxed_in": "r²SCAN", "starting_structure": "a calculated one from the Alexandria database"}, "values": {"plasma_frequency_eV": 2.83, "rms_fermi_velocity_1e5_m_per_s": 4.27, "resistivity_times_mean_free_path_1e-16_ohm_m2": 29.8, "lowest_plasma_frequency_eV": 1.61, "highest_plasma_frequency_eV": 3.29, "resistivity_times_mean_free_path_along_best_axis_1e-16_ohm_m2": 22.1, "resistivity_times_mean_free_path_along_worst_axis_1e-16_ohm_m2": 72.2}, "ground_state": {"method": "r²SCAN", "program": "dft", "energy_above_hull_meV_per_atom": 42, "magnetic_order": "none"}, "notes_on_the_results": {"notes": ["The plasma frequency is 3.29 eV along b, 3.26 along c and 1.61 along a, with a root mean square of 2.83. On their own k-mesh, these sums have 0.42 states per eV and atom at the Fermi level.", "The resistivity times λ is 22.1 × 10⁻¹⁶ Ω m² along c, 24.0 along b and 72.2 along a, with a harmonic mean of 29.8.", "The remaining notes are on the crystal's structure and ground state.", "Another structure of this formula, one from Alexandria in space group Pmm2, lies 6 meV per atom below the crystal."]}, "run_times": {"this_property": ["r²SCAN single point with band energies, 5 runs (12 atoms, 147 k-points): from 16 s (bands at 50 k-points) to 48 s (bands at 320 k-points) on 16 vCPUs, summing to 2.2 min.", "BoltzTraP2, band interpolation and Boltzmann transport, 3 runs (12 atoms, 6 bands): from 2 s (50 irreducible k-points) to 4 s (322 irreducible k-points) on 4 vCPUs (AMD EPYC), summing to 9 s.", "Together these used 36 vCPU-minutes."]}}